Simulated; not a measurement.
{"formula": "Mn2NbV3O12", "space_group": "Pm", "property": "Bader charges", "method": {"name": "r²SCAN+U (U = 1.7 eV on Mn and 1 eV on V), with Bader's analysis of the density", "program": "our DFT code", "known_error": "In our tests on over 100 crystals, our DFT code's and VASP's mean charges of an element differed by 0.01 e in the median, and by about 0.3 e at most, in perchlorates, where our DFT code's match a calculation with all the electrons."}, "notes": ["Sites are numbered by element in the order of the structure's list, and are given only where an element's atoms differ by 0.05 e or more.", "A Bader charge is not an oxidation state: in a salt it's usually smaller, and in an alloy it also counts how the atoms share the space.", "Our own script averages the atoms' charges, and gives any maximum of the density on a bond between two like atoms of a non-metal or metalloid to those atoms.", "The remaining notes are on the crystal's structure and ground state.", "In our tests on oxides of divalent Mn or Ni, the gap in r²SCAN with a U was mostly too narrow, by up to 1.8 eV.", "r²SCAN+U can choose the wrong magnetic order, or give one to a crystal that really has none."], "caution": "The crystal's structure or ground state is in some doubt; see the notes after the results.", "values": {"mean_charges_e": {"Mn": 1.66, "Nb": 2.81, "V": 2.34, "O": -1.09}, "charges_of_unlike_sites_e": {"O1": -1.15, "O2": -1.08, "O3": -1.0, "O4": -1.19, "O5": -1.17, "O6": -1.12, "O7": -1.02, "O8": -1.02, "O9": -1.21, "O10": -1.13, "O11": -1.0, "O12": -1.04}, "mean_basin_volumes_Å3": {"Mn": 10.1, "Nb": 9.5, "V": 6.6, "O": 13.3}}, "structure": {"cell": {"a": 6.762, "b": 3.577, "c": 9.171, "beta": 109.07}, "sites": [["Mn", "1a", 0, 0, 0], ["Mn", "1b", 0.4787, 0.5, 0.494], ["Nb", "1a", 0.4461, 0, 0.8162], ["V", "1a", 0.5412, 0, 0.1893], ["V", "1b", 0.0132, 0.5, 0.682], ["V", "1b", 0.9457, 0.5, 0.3061], ["O", "1a", 0.0972, 0, 0.6877], ["O", "1a", 0.3222, 0, 0.0292], ["O", "1a", 0.4471, 0, 0.3357], ["O", "1a", 0.522, 0, 0.6427], ["O", "1a", 0.6888, 0, 0.9784], ["O", "1a", 0.8609, 0, 0.3022], ["O", "1b", 0.0379, 0.5, 0.1577], ["O", "1b", 0.1581, 0.5, 0.4649], ["O", "1b", 0.3397, 0.5, 0.8045], ["O", "1b", 0.6227, 0.5, 0.1969], ["O", "1b", 0.7967, 0.5, 0.5294], ["O", "1b", 0.9412, 0.5, 0.8409]], "relaxed_in": "r²SCAN+U (U = 1.7 eV on Mn and 1 eV on V)", "starting_structure": "a calculated one from the Open Quantum Materials Database"}, "ground_state": {"method": "r²SCAN+U", "program": "our DFT code", "energy_above_hull_meV_per_atom": 22, "magnetic_order": "ferromagnetic", "kind_of_order_is_decided_in_this_method": false}, "notes_on_the_results": {"notes": ["The remaining notes are on the crystal's structure and ground state.", "The magnetic order is undecided, since the lowest states are too close to rank with confidence.", "The gap depends on the order: in r²SCAN+U and on the same k-points, another state, with opposed spins and no net moment, has a gap that is 0.24 eV wider."]}, "run_times": {"this_property": ["Our DFT code, r²SCAN+U single point with Bader charges (18 atoms, 192 k-points, spin-polarised): 74 s on 16 vCPUs (Intel Xeon)."]}}